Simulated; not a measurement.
{"material": "amorphous SiO₂/largely crystalline HfO₂ with an oxide layer of 50% Dy and 50% Ga", "family": "dipole layers between amorphous silica and largely crystalline hafnia", "design": {"dopant": "Ga", "codopant": "Dy", "share": 50}, "added_cations_1e14_per_cm2": {"Dy": 3.63, "Ga": 3.63}, "method": "Learned potentials made this structure. NEP89 quenched the two films, and PET-MAD relaxed them, and then, with every mass set to 25 u, melted the middle of the stack at 5000 K, held it at 3200 K for 4.5 ps, cooled it to 1400 K in 9 ps and then to 100 K, and relaxed it. r²SCAN in our DFT code at 500 eV (PAW, Γ point, dipole correction) then relaxed it for up to 12 steps, towards 0.12 eV/Å. Atoms tagged 0 stayed where the potentials put them, and those tagged 2 moved as one body. The undoped stacks' and crystalline oxides' values were calculated beforehand in our DFT code, with the same PAW files. A threshold shift is the vacuum step of a blank, which is the same stack with a layer of HfO₂, less this stack's. The learned potential is poor for open 4f shells, so it melted Y in place of Dy, and only the DFT relaxation tells the two apart. There Dy is trivalent, with its 4f electrons held in the core, so their levels are left out of the gap.", "check_against_measurements": "This method missed its check: for six elements, differences between mean shifts were 0.32 V off, where 0.25 was allowed and predicting no change gives 0.44. That supports a large change's direction, and not its size. The other quantities are unchecked. Measured with Dy alone, in other stacks: about −0.25 V from a 1 nm cap, of which an unknown share reached the interface (Van Elshocht et al., Journal of Vacuum Science and Technology B 27, 209, 2009). No measured shift was compared for Ga.", "limits": "There is no silicon channel, gate metal or fixed charge, and the layer was put at the interface by hand. The potentials have no explicit long-range electrostatics. PET-MAD's energies favour large dipoles more than r²SCAN's do, so it probably exaggerates differences between layers. The slab's free faces can set its gap. The melt's height is fixed by an assumed volume for each oxide, which the added thickness mostly repeats.", "note": "This is one small glass. Its step scatters from glass to glass by 0.6 to 1.2 V, depending on the layer, so only the mean of many is a prediction. A state's shares are as our DFT code divides it among the atoms, and another division would give other shares.", "caution": "Some of these results are doubtful; see the notes after them.", "zero_of_the_shifts": "The blank only adds HfO₂ to HfO₂, which should shift nothing, yet its vacuum step lies 0.26 ± 0.05 V from that of the stack with no layer, for an unknown cause. So the zero of these shifts is unsure by about that much, and those from the blank were mostly more negative than the measured ones. This layer's mean shift is negative from the blank and positive from the stack with no layer, so the calculation doesn't show which way it moves a threshold.", "threshold_shift_of_all_cells_V": {"mean": -0.204, "standard_error": 0.069, "cells": 127, "mean_from_the_stack_with_no_layer": 0.061}, "r2SCAN": {"vacuum_step_hafnia_less_silica_eV": -1.276, "slab_gap_eV": 4.119, "highest_filled_state_shares": {"O": 0.94, "Si": 0.0, "Hf": 0.01, "Ga": 0.03, "Dy": 0.02}, "lowest_empty_state_shares": {"O": 0.56, "Si": 0.04, "Hf": 0.14, "Ga": 0.2, "Dy": 0.05}, "threshold_shift_V": 0.392, "largest_force_left_eV_per_angstrom": 0.578, "dopants": {"Dy": {"effective_coordination_number": 5.95, "oxygen_bond_angstrom": 2.298, "share_of_its_oxygens_on_Si": 0.16, "share_of_its_oxygens_on_Hf": 0.84}, "Ga": {"effective_coordination_number": 3.82, "oxygen_bond_angstrom": 1.86, "share_of_its_oxygens_on_Si": 0.13, "share_of_its_oxygens_on_Hf": 0.8}}, "Si_O_Si_bridges": 44, "oxygens_on_one_Si": 8, "O_O_bonds": 0}, "structure_from_the_learned_potentials": {"cell_angstrom": [10.5, 10.5, 29.0], "elements": "O Si O O O O Si O O O Si O O Si O O Si Si Si O O Si O O O Si Si O Si O O O Si O O Si Si O O Si O Si O Si O O O O Si Si O O Si O O Si O O Si O O O O O O O Si O O O Si O O O Hf O O O O O Hf O O Hf O O Hf O O O Hf O O O Hf O O O Hf O Hf O O O O O O O O O O O Hf O O Hf Hf Hf O O Hf O O Hf Hf Hf Hf Hf Hf Hf O O O Hf Hf Hf O O O O O O Hf O O Ga O Dy O O O O O Dy Dy O Ga Dy O O O O Ga Ga", "tags": "01001000101100110111010010110011010010011000100000010010000101110110111111221222111211221221211221211122211212222211212222212122211111112111121211111111111111111111", "positions_angstrom": [[7.891, 5.193, 6.458], [9.367, 1.758, 10.5], [6.822, 0.282, 8.188], [1.609, 0.13, 8.139], [1.761, 2.054, 10.361], [0.536, 1.276, 6.017], [8.693, 3.921, 7.122], [8.406, 7.182, 8.159], [4.452, 0.698, 12.986], [0.491, 7.145, 8.052], [8.808, 4.635, 10.243], [7.833, 1.712, 9.998], [2.058, 3.404, 5.508], [9.74, 7.282, 9.098], [9.607, 6.091, 10.254], [7.095, 8.85, 9.988], [4.563, 2.6, 8.397], [2.393, 7.959, 11.623], [1.261, 6.353, 15.998], [9.541, 3.337, 10.997], [5.439, 8.671, 7.891], [10.015, 9.33, 11.298], [3.94, 5.146, 5.37], [1.858, 6.798, 5.779], [2.595, 4.791, 9.787], [4.308, 0.776, 6.068], [5.973, 5.676, 11.174], [3.585, 8.976, 12.011], [6.03, 9.64, 9.042], [7.02, 7.79, 5.985], [6.699, 6.993, 11.779], [6.206, 9.452, 12.407], [7.302, 1.797, 8.454], [9.895, 8.74, 9.785], [4.41, 7.724, 5.624], [0.564, 7.515, 6.455], [7.213, 8.493, 11.57], [9.622, 7.086, 5.828], [4.414, 2.258, 5.319], [2.761, 3.36, 10.603], [9.813, 0.473, 11.435], [1.221, 1.483, 8.941], [6.127, 2.892, 8.494], [3.434, 6.524, 6.105], [3.163, 8.714, 19.627], [3.928, 3.719, 7.442], [5.436, 10.142, 5.711], [4.317, 1.161, 7.66], [8.194, 6.815, 6.579], [3.628, 3.622, 5.853], [8.135, 2.38, 7.17], [0.974, 8.783, 11.794], [0.884, 2.815, 6.437], [3.536, 6.479, 7.715], [10.126, 1.422, 9.114], [1.424, 10.497, 6.517], [8.848, 4.271, 8.683], [2.868, 0.084, 5.78], [5.616, 8.594, 6.274], [1.795, 4.916, 15.32], [0.703, 9.109, 6.198], [7.27, 4.758, 10.762], [5.025, 5.113, 12.354], [5.0, 10.266, 10.214], [10.112, 3.799, 6.349], [4.1, 2.719, 9.934], [3.441, 6.136, 9.332], [1.507, 2.741, 7.954], [4.987, 5.997, 9.894], [8.74, 8.698, 12.107], [4.781, 10.059, 11.863], [2.682, 7.37, 10.122], [3.128, 0.871, 19.953], [6.654, 0.926, 20.01], [10.165, 0.607, 22.151], [8.417, 9.991, 21.864], [8.31, 1.044, 18.07], [6.665, 9.669, 23.676], [8.416, 7.267, 21.672], [8.413, 2.017, 21.665], [10.173, 4.793, 18.436], [6.627, 3.435, 19.722], [3.722, 10.022, 15.952], [4.914, 8.521, 23.253], [10.277, 8.756, 19.659], [7.34, 7.726, 15.459], [1.414, 8.523, 23.257], [1.413, 4.744, 21.867], [10.234, 3.41, 19.867], [4.914, 9.992, 21.862], [8.414, 3.268, 23.251], [1.446, 0.949, 17.923], [8.415, 4.742, 21.865], [5.15, 3.761, 17.597], [8.428, 2.287, 19.62], [3.166, 1.976, 23.62], [3.169, 7.227, 23.629], [4.924, 8.878, 17.844], [6.664, 5.856, 22.156], [3.218, 3.386, 19.58], [4.421, 1.094, 14.958], [10.174, 0.896, 19.897], [4.912, 4.744, 21.865], [6.661, 7.228, 23.624], [6.663, 1.976, 23.618], [8.546, 6.132, 17.899], [1.217, 6.188, 17.714], [4.91, 7.268, 21.669], [1.417, 8.953, 17.824], [4.912, 2.018, 21.665], [10.161, 1.975, 23.624], [1.414, 9.993, 21.864], [3.164, 0.607, 22.15], [1.411, 7.27, 21.674], [5.999, 2.425, 15.165], [10.238, 10.157, 18.111], [8.416, 8.52, 23.255], [1.426, 7.605, 19.458], [3.163, 9.669, 23.677], [1.411, 2.02, 21.667], [4.913, 3.268, 23.25], [10.166, 9.667, 23.68], [10.162, 7.225, 23.633], [1.468, 2.215, 19.508], [10.164, 5.858, 22.158], [3.331, 5.123, 13.394], [1.412, 3.27, 23.253], [6.666, 0.605, 22.149], [3.163, 5.858, 22.157], [3.135, 10.139, 18.078], [8.485, 3.629, 18.022], [3.134, 6.182, 19.871], [5.079, 6.351, 17.816], [6.561, 10.214, 18.298], [4.909, 7.557, 19.523], [6.756, 4.906, 18.301], [6.663, 4.416, 23.678], [4.873, 0.972, 18.042], [6.594, 6.115, 19.95], [9.571, 10.42, 16.045], [2.488, 6.725, 12.689], [10.164, 4.416, 23.681], [4.907, 2.282, 19.549], [3.162, 4.416, 23.68], [2.541, 7.303, 15.792], [1.358, 3.108, 15.867], [7.226, 4.879, 16.093], [3.245, 4.921, 18.057], [6.511, 8.778, 19.768], [2.714, 3.663, 12.185], [4.509, 5.415, 15.07], [8.33, 9.035, 17.852], [1.31, 3.608, 17.796], [4.641, 7.766, 15.953], [8.404, 7.638, 19.545], [10.315, 6.1, 19.961], [8.116, 9.312, 15.941], [8.291, 1.938, 16.07], [10.13, 2.816, 15.627], [10.197, 6.57, 15.606], [6.702, 0.002, 16.125], [2.974, 2.378, 15.342], [5.589, 4.104, 15.697], [8.4, 6.337, 15.993]]}, "structure_after_r2SCAN": {"cell_angstrom": [10.5, 10.5, 29.0], "elements": "O Si O O O O Si O O O Si O O Si O O Si Si Si O O Si O O O Si Si O Si O O O Si O O Si Si O O Si O Si O Si O O O O Si Si O O Si O O Si O O Si O O O O O O O Si O O O Si O O O Hf O O O O O Hf O O Hf O O Hf O O O Hf O O O Hf O O O Hf O Hf O O O O O O O O O O O Hf O O Hf Hf Hf O O Hf O O Hf Hf Hf Hf Hf Hf Hf O O O Hf Hf Hf O O O O O O Hf O O Ga O Dy O O O O O Dy Dy O Ga Dy O O O O Ga Ga", "tags": "01001000101100110111010010110011010010011000100000010010000101110110111111221222111211221221211221211122211212222211212222212122211111112111121211111111111111111111", "positions_angstrom": [[7.891, 5.193, 6.458], [9.369, 1.776, 10.483], [6.822, 0.282, 8.188], [1.609, 0.13, 8.139], [1.753, 2.065, 10.341], [0.536, 1.276, 6.017], [8.693, 3.921, 7.122], [8.406, 7.182, 8.159], [4.761, 1.131, 12.555], [0.491, 7.145, 8.052], [8.853, 4.65, 10.23], [7.833, 1.729, 9.996], [2.058, 3.404, 5.508], [9.74, 7.282, 9.098], [9.655, 6.098, 10.254], [7.007, 8.81, 10.041], [4.563, 2.6, 8.397], [2.411, 8.126, 11.483], [1.558, 7.114, 15.131], [9.552, 3.345, 11.001], [5.439, 8.671, 7.891], [9.959, 9.352, 11.263], [3.94, 5.146, 5.37], [1.858, 6.798, 5.779], [2.548, 4.874, 9.706], [4.308, 0.776, 6.068], [6.004, 5.622, 11.19], [3.415, 9.35, 11.903], [6.03, 9.64, 9.042], [7.02, 7.79, 5.985], [6.671, 6.953, 11.875], [5.974, 9.363, 12.419], [7.302, 1.797, 8.454], [9.809, 8.76, 9.757], [4.41, 7.724, 5.624], [0.564, 7.515, 6.455], [7.108, 8.475, 11.625], [9.622, 7.086, 5.828], [4.414, 2.258, 5.319], [2.705, 3.424, 10.507], [9.785, 0.491, 11.424], [1.221, 1.483, 8.941], [6.127, 2.892, 8.494], [3.434, 6.524, 6.105], [3.458, 9.462, 18.631], [3.928, 3.719, 7.442], [5.436, 10.142, 5.711], [4.317, 1.161, 7.66], [8.194, 6.815, 6.579], [3.628, 3.622, 5.853], [8.135, 2.38, 7.17], [0.905, 8.766, 11.723], [0.884, 2.815, 6.437], [3.536, 6.479, 7.715], [10.122, 1.427, 9.1], [1.424, 10.497, 6.517], [8.848, 4.271, 8.683], [2.868, 0.084, 5.78], [5.616, 8.594, 6.274], [2.057, 5.553, 14.791], [0.703, 9.109, 6.198], [7.322, 4.801, 10.71], [5.244, 4.84, 12.381], [5.002, 10.355, 10.098], [10.112, 3.799, 6.349], [4.066, 2.776, 9.907], [3.428, 6.213, 9.326], [1.507, 2.741, 7.954], [4.938, 6.018, 10.002], [8.651, 8.779, 12.083], [4.743, 10.267, 11.712], [2.729, 7.562, 9.975], [3.434, 1.628, 18.864], [6.936, 1.677, 18.932], [10.492, 1.354, 21.091], [8.744, 10.738, 20.804], [8.603, 1.786, 17.004], [6.992, 10.416, 22.616], [8.743, 8.014, 20.612], [8.74, 2.765, 20.605], [10.484, 5.552, 17.493], [7.01, 4.199, 18.714], [3.902, 10.736, 15.061], [5.241, 9.269, 22.193], [10.564, 9.517, 18.594], [7.616, 8.422, 14.539], [1.74, 9.27, 22.197], [1.74, 5.492, 20.807], [10.524, 4.158, 18.915], [5.241, 10.739, 20.801], [8.741, 4.016, 22.191], [1.759, 1.847, 16.717], [8.742, 5.49, 20.804], [5.575, 4.475, 16.607], [8.755, 3.037, 18.56], [3.492, 2.723, 22.56], [3.496, 7.974, 22.569], [5.201, 9.635, 16.856], [6.991, 6.603, 21.095], [3.585, 4.148, 18.466], [4.991, 1.776, 14.449], [10.536, 1.642, 18.795], [5.239, 5.491, 20.805], [6.988, 7.975, 22.564], [6.99, 2.724, 22.558], [8.887, 6.88, 16.878], [1.421, 7.011, 16.811], [5.237, 8.016, 20.609], [1.699, 9.778, 16.824], [5.239, 2.765, 20.604], [10.488, 2.722, 22.563], [1.741, 10.74, 20.804], [3.491, 1.354, 21.089], [1.738, 8.018, 20.614], [6.546, 3.15, 14.248], [10.51, 10.913, 17.066], [8.743, 9.268, 22.195], [1.73, 8.368, 18.456], [3.49, 10.416, 22.617], [1.738, 2.767, 20.607], [5.24, 4.016, 22.19], [10.493, 10.415, 22.62], [10.488, 7.973, 22.573], [1.818, 3.005, 18.496], [10.491, 6.606, 21.098], [3.357, 5.173, 13.225], [1.739, 4.018, 22.193], [6.993, 1.352, 21.089], [3.49, 6.606, 21.097], [3.413, 10.859, 17.085], [8.858, 4.361, 16.965], [3.47, 6.937, 18.766], [5.516, 7.121, 16.818], [6.856, 10.927, 17.286], [5.21, 8.277, 18.491], [7.096, 5.66, 17.263], [6.99, 5.164, 22.618], [5.172, 1.78, 16.863], [6.941, 6.85, 18.929], [9.784, 11.138, 14.944], [2.702, 6.833, 12.413], [10.49, 5.163, 22.62], [5.265, 3.099, 18.432], [3.489, 5.164, 22.62], [2.867, 8.023, 15.002], [1.752, 3.391, 15.303], [7.659, 5.608, 15.005], [3.652, 5.688, 16.809], [6.822, 9.522, 18.743], [2.599, 3.771, 12.045], [4.704, 6.084, 14.588], [8.618, 9.807, 16.814], [1.614, 4.397, 16.943], [4.987, 8.518, 14.924], [8.707, 8.385, 18.503], [10.591, 6.872, 18.982], [8.333, 10.047, 14.91], [8.692, 2.712, 15.015], [10.61, 3.41, 14.653], [10.548, 7.33, 14.573], [6.822, 0.636, 15.083], [3.511, 3.32, 14.611], [6.061, 4.865, 14.518], [8.765, 7.091, 14.989]]}, "notes_on_the_results": {"known_limit": "Where our DFT code holds a lanthanide's 4f shell in the core, it uses pslibrary's PAW files with an added f projector. That projector was set by agreement with VASP, so a repeat in VASP isn't wholly independent. "}, "run_times": ["melt and quench of 2 cells with the learned potential PET-MAD, 64 runs (164 atoms): 2,379 to 7,115 s each on 4 vCPUs (AMD EPYC, Intel Xeon).", "r²SCAN relaxation in our DFT code, 128 runs (164 atoms): 133 to 1,207 s each on 16 vCPUs (AMD EPYC, Intel Xeon).", "HSE06 single point in our DFT code, 4 runs (164 atoms): 446 to 975 s each on 16 vCPUs (AMD EPYC, Intel Xeon)."]}